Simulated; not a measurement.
{"step": "Si2H6* + Cl* → SiH3SiH2* + HCl*", "covered_by": "Cl*, 10 in the cell, or 8.0 a nm²", "face": "tetragonal WSi₂(112)", "about": "Part of a network of reactions for the thermal atomic layer deposition of WSi2 on itself. The slab was cut from the crystal at rev-vdW-DF2's lattice (a = 3.226, c = 7.858 Å), and is 8.4 Å thick, with its lowest 57% of atoms held and Si outermost. In rev-vdW-DF2 it had the lowest surface energy of 19 endings of 9 low-index faces that aren't polar, each in its smallest cell, at chemical potentials midway between those of the film's equilibria with its two neighbouring solids. In rev-vdW-DF2's tests of this slab with Cl, CO and an adatom, a finer k-mesh than the energies' moved an energy of adsorption by up to 0.005 eV (0.3%), a wider cell (where the site was the same) by 0.04 eV (2.4%), and more held layers by 0.09 eV (5.5%), where the percentages are of those energies' mean size. Its outer atoms shift off their symmetric places, in patterns that lie within 0.02 eV a cell of one another. The film is taken to be this form of the crystal, though it may grow in another, or be amorphous.", "method": "Plane-wave PAW DFT in our DFT code. rev-vdW-DF2 made the structures and vibrations, from starts that learned potentials proposed, and r²SCAN+rVV10, optB88-vdW and RPBE are single points on those structures. optB88-vdW is close kin to rev-vdW-DF2, so their agreement shows little. RPBE has no dispersion, so it binds large fragments too weakly, to the slab and to each other. A star marks what is adsorbed. Energies are electronic, with no zero-point energy unless they say so. PET-MAD ran with D3 dispersion. The slab is W24Si60, with its lowest 48 atoms held, in a cell of 1.24 nm² by 27.5 Å, with a dipole correction. Its k-mesh is 2×2 shifted for structures and 3×3 for energies, which are extrapolated from a Gaussian smearing of 0.2 eV. Each energy had a search for lower electronic states. rev-vdW-DF2's also tested for a magnet, and the other methods have spin only where it found one. In a bond or a structure the slab's atoms are marked (s) and the layer's (l), and z is from the slab's highest atom under the layer alone. Atoms count as bonded within 1.22 times the sum of their covalent radii plus 0.1 Å, and hollows of different stacking aren't told apart. Wavenumbers are with the slab held still, so by the reduced mass the stretch of a bond to one of its atoms is too low, by up to about half where that atom is much the lighter. The layer is held still too, so the stretch of a heavy atom's bond to one of its light atoms can be several times too low. The layer's copies are spectators, and whatever the equation names is added to them. Every structure has that same count, which stay whole on the slab but are arranged anew, and its energy is taken against the layer alone, as its own search arranged it, which needn't be the lowest way. What is added can squeeze the spectators into the rest of a small cell, which can cost more than on a wide face at this coverage. Only a metal atom that is added, bare or in a complex, may bond to spectators, and not if one of its ligands is their like. Any other bond to one counts as another species, and so as another step. Whether such a layer would form, or last at a process's temperature, isn't tested here. Each reactant and product is at its lowest found, in a cell of its own with the whole layer. But Si2H6* was sought by landing the free molecule, so a lower form may lie behind a barrier. A path may pass through such a form, and the values still count from the given one.", "the_layer_alone_in_rev-vdW-DF2": {"copies_by_their_bonds": {"Cl to 1 Si": 9, "Cl to 1 Si and 1 W": 1}, "it_rebuilds_the_face": "It moves atoms of the slab by up to about 1.8 Å."}, "search": "The learned potential PET-MAD began 18 scans and 40 guesses with the bonds half made, tried tops in 112 further arrangements of the spectators, and refined the lowest. DFT tried 1 of its lowest paths, and a lower one may exist. Moves between sites, of the spectators too, are taken to be faster than the step.", "known_errors": ["Against 15 barriers of small molecules on Ru, Rh, Ir and NiAl, derived from measurements (three are those of functionals that match molecular beams, one of them RPBE), the mean absolute error was 0.41 eV (46% of the mean size) in rev-vdW-DF2, 0.50 (55%) in r²SCAN+rVV10, 0.35 (39%) in optB88-vdW and 0.16 (18%) in RPBE. On average rev-vdW-DF2 put the 7 from the gas 0.56 eV (77%) too low, the 5 splittings on the surface 0.29 eV (31%) too low and the 3 recombinations 0.28 eV (22%) too high. In rev-vdW-DF2, 29 differences between them of over 0.2 eV (0.87 on average) were 58% off, and 86% had the right sign. So rev-vdW-DF2 missed our pass mark (0.2 eV and 25%, with differences under 50% off and 85% right in sign). RPBE met it. Trends between faces are barely tested. No measured case had a halogen, a precursor or a large ligand, or was on Mo or a silicide.", "That check is of clean faces. Among spectators only two values were checked, water's binding among O on Ru and CO's barrier to burning among O on Rh (with 0.44 of a layer, against the measured 0.5), and the mean absolute error was 0.18 eV (20% of the mean size) in rev-vdW-DF2, 0.33 (37%) in r²SCAN+rVV10, 0.18 (21%) in optB88-vdW and 0.27 (30%) in RPBE. These are too few for a pass.", "A lower arrangement may exist. A fragment that is no step's reactant has seldom had such a start.", "Of 161 random states and tops on covered faces, a search twice as long from another seed found one lower by over 0.1 eV for 29 (18%), by 1.12 eV at most, and only a higher one for 25. It found one for 1 of the 2 that had none.", "In 14 random cases with no spin in the narrower cells, VASP's r²SCAN+rVV10 gave the saddles' heights over their two ends within 0.008 eV of this program's on average (1.0% of their mean size), and 0.04 eV at worst."], "outcome": "The top is a saddle that was converged on DFT's forces, with a negative curvature along its mode. DFT relaxations from its two sides gave the structures before and after it. Those could stop at 0.05 eV/Å, so either may be a shelf and no true minimum.", "top_above_the_reactants_eV": {"covered": {"rev-vdW-DF2": 2.09, "r²SCAN+rVV10": 2.19, "optB88-vdW": 2.29, "RPBE": 2.94, "range": "0.85 eV, 36% of their mean size (0.20 eV without RPBE)"}, "clean": {"rev-vdW-DF2": 1.4, "r²SCAN+rVV10": 1.47, "optB88-vdW": 1.5, "RPBE": 1.65}}, "top_above_the_products_eV": {"covered": {"rev-vdW-DF2": 1.28, "r²SCAN+rVV10": 1.41, "optB88-vdW": 1.34, "RPBE": 1.68, "range": "0.40 eV, 28% of their mean size (0.13 eV without RPBE)"}, "clean": {"rev-vdW-DF2": 0.8, "r²SCAN+rVV10": 0.85, "optB88-vdW": 0.85, "RPBE": 1.08}}, "reaction_energy_eV": {"covered": {"rev-vdW-DF2": 0.81, "r²SCAN+rVV10": 0.78, "optB88-vdW": 0.95, "RPBE": 1.26, "range": "0.48 eV, 51% of their mean size (0.17 eV without RPBE)", "signs": "agree"}, "clean": {"rev-vdW-DF2": 0.59, "r²SCAN+rVV10": 0.62, "optB88-vdW": 0.65, "RPBE": 0.57}}, "rise_of_the_top_from_the_clean_face_eV": {"r²SCAN+rVV10": 1.8, "optB88-vdW": 1.65, "RPBE": 2.55, "signs": "agree"}, "rates": {"about": "By transition-state theory, at kT/h over the highest in free energy of the top and the two sides, with no tunnelling, diffusion or count of equivalent paths. Where two fragments meet, a constant is per site, and is to be multiplied by both coverages. The adsorbate's atoms vibrate harmonically on a rigid slab, with imaginary modes and those under 50 cm⁻¹ raised to that, which understates the entropy of what is loosely bound. They leave out the layer's own vibrations and the entropy of its arrangements.", "°C": [200, 300, 400], "forward": {"rev-vdW-DF2_zero_point_change_to_the_top_eV": -0.08, "rev-vdW-DF2_prefactor_over_the_top_at_300_°C_per_s": "3.0e+11", "log10_rate_constant_per_s": {"rev-vdW-DF2": [-9.9, -6.2, -3.5], "r²SCAN+rVV10": [-11.0, -7.0, -4.3], "optB88-vdW": [-12.0, -7.9, -5.0], "RPBE": [-18.9, -13.6, -9.9], "range": [9.0, 7.4, 6.4], "range_without_RPBE": [2.1, 1.7, 1.5]}}, "backward": {"rev-vdW-DF2_zero_point_change_to_the_top_eV": -0.08, "rev-vdW-DF2_prefactor_over_the_top_at_300_°C_per_s": "2.3e+11", "log10_rate_constant_per_s": {"rev-vdW-DF2": [-1.4, 0.8, 2.4], "r²SCAN+rVV10": [-2.8, -0.4, 1.4], "optB88-vdW": [-2.1, 0.2, 1.9], "RPBE": [-5.7, -2.8, -0.7], "range": [4.3, 3.6, 3.1], "range_without_RPBE": [1.4, 1.2, 1.0]}}}, "in_rev-vdW-DF2": {"apart": {"Si2H6*": "it lies clear of the slab", "Cl*": "Cl to 1 Si", "HCl*": "it lies clear of the slab", "SiH3SiH2*": "Si to 1 Si"}, "along_the_path": {"before": {"eV_against_the_top_on_the_structures_mesh": -0.95, "parting_Si5–H8_Å": 1.58, "forming_H8–Cl9_Å": 2.84, "bonded": "H to 1 Si; Cl to 1 Si"}, "top": {"eV_against_the_top_on_the_structures_mesh": 0.0, "parting_Si5–H8_Å": 1.79, "forming_H8–Cl9_Å": 1.59, "bonded": "Si to 1 Si; Cl to 1 Si"}, "after": {"eV_against_the_top_on_the_structures_mesh": -0.94, "parting_Si5–H8_Å": 4.37, "forming_H8–Cl9_Å": 1.29, "bonded": "Si to 1 Si"}}, "at_the_top": {"bonds_to_the_slab_Å": {"Si5–Si(s)": [2.57], "Cl9–Si(s)": [2.44]}, "own_bonds_Å": {"Si1–H2": 1.49, "Si1–H3": 1.49, "Si1–H4": 1.5, "Si1–Si5": 2.36, "Si5–H6": 1.48, "Si5–H7": 1.5, "Si5–H8": 1.79, "H8–Cl9": 1.59}, "bader_charge_e": -0.15, "bader_charges_e": {"Si1": 2.08, "H2": -0.63, "H3": -0.63, "H4": -0.64, "Si5": 1.33, "H6": -0.63, "H7": -0.6, "H8": 0.02, "Cl9": -0.45}, "work_function_eV": {"the_layer_alone": 5.82, "with_it": 5.54}, "wavenumbers_cm-1": "723i 60 74 92 117 129 144 166 213 244 415 423 491 506 592 680 693 830 891 908 917 1018 2144 2145 2172 2199 2234", "to_the_nearest_spectators_Å": ["H6–Cl(l) 2.47", "H7–Cl(l) 2.69", "H7–Cl(l) 3.10"], "structure_Å": "Si1 0.00 0.00 3.43; H2 0.95 -1.10 3.75; H3 -1.37 -0.53 3.19; H4 -0.03 0.97 4.56; Si5 0.82 1.21 1.57; H6 0.69 2.65 1.87; H7 2.24 0.84 1.30; H8 -0.75 1.14 0.70; Cl9 -2.30 1.50 0.87; Si(s) 0.58 1.28 -0.99; Si(s) -1.99 2.05 -1.49; Cl(l) 2.20 4.60 1.65; Cl(l) 4.76 1.79 1.27; Cl(l) 3.66 -1.91 1.08"}}, "notes_on_the_results": {"doubts": ["Si2H6*, with the layer, moves an atom of the slab by about 1.77 Å, so it doesn't simply lie on the face as that was cut.", "Cl*, with the layer, moves an atom of the slab by about 1.74 Å, so it doesn't simply lie on the face as that was cut.", "HCl*, with the layer, moves an atom of the slab by about 1.71 Å, so it doesn't simply lie on the face as that was cut.", "SiH3SiH2*, with the layer, moves an atom of the slab by about 1.75 Å, so it doesn't simply lie on the face as that was cut.", "The top, with the layer, moves an atom of the slab by about 1.74 Å, so it doesn't simply lie on the face as that was cut."]}, "run_times": ["a search for a fragment's layers with the learned potential PET-MAD (102 atoms): 2,910 s on 16 vCPUs (AMD EPYC).", "anneals by molecular dynamics, and relaxations with a learned potential, and not DFT (94 atoms): 142 s on one shared H100.", "relaxations with a learned potential, and not DFT (94 atoms): 2 s on one shared H100.", "rev-vdW-DF2 relaxation of a slab in our DFT code, 5 runs (94 atoms): 66 to 254 s each on 16 vCPUs (AMD EPYC, Intel Xeon).", "rev-vdW-DF2 single point on a slab in our DFT code, with a search for lower electronic states, 4 runs (94 to 103 atoms): 36 to 281 s each on 16 vCPUs (AMD EPYC, Intel Xeon).", "a search for a fragment's poses with the learned potential PET-MAD (92 atoms): 310 s on 16 vCPUs (AMD EPYC).", "a search for a step's saddles with the learned potential PET-MAD, 2 runs (93 to 103 atoms): 2,274 to 2,572 s each on 16 vCPUs (AMD EPYC).", "a search for a fragment's poses among spectators with the learned potential PET-MAD (102 atoms): 583 s on 16 vCPUs (AMD EPYC).", "rev-vdW-DF2 search for a saddle and its ends in our DFT code, with the learned potential PET-MAD choosing the steps (103 atoms): 1,633 s on 16 vCPUs (Intel Xeon).", "r²SCAN+rVV10 single point on a slab in our DFT code, with a search for lower electronic states, 2 runs (94 to 103 atoms): 104 to 123 s each on 16 vCPUs (AMD EPYC).", "optB88-vdW single point on a slab in our DFT code, with a search for lower electronic states, 2 runs (94 to 103 atoms): 36 to 72 s each on 16 vCPUs (AMD EPYC, Intel Xeon).", "RPBE single point on a slab in our DFT code, with a search for lower electronic states, 2 runs (94 to 103 atoms): 33 to 49 s each on 16 vCPUs (AMD EPYC, Intel Xeon).", "rev-vdW-DF2 force constants of an adsorbate by finite differences in our DFT code, 2 runs (103 atoms): 390 to 453 s each on 16 vCPUs (AMD EPYC)."]}